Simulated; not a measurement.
{"material": "amorphous Si₄O₅N₂", "defect": "Sn in place of Si", "method": "These results are calculated by density functional theory, in the hybrid HSE06 unless a key names another functional. The film is modelled by 6 periodic cells, with no surface, which were chosen from 32 for a low energy, a wide gap and few dangling bonds. First learned NEP potentials quenched them from the melt at about 4 K/ps and a chosen density, with springs against gas molecules, and the learned PET-MAD-S 1.6 annealed those. r²SCAN then aged each by keeping whichever of over 100 local disturbances lowered it, and r²SCAN+rVV10 relaxed it to zero stress. Plain r²SCAN then relaxed its atoms once more. Each site is a random Si atom of a cell. The film only relaxes about the defect, and isn't melted or annealed with it, so an impurity that was there during growth may be bonded otherwise. Our plane-wave PAW DFT code relaxed each charge at fixed volume and spin, first in r²SCAN (500 eV) from distorted starts and from the neighbouring charges' structures, and then in HSE06 (450 eV) from the best of those, at the k-point (¼, ¼, ¼), with Γ too for the band edges. Spin–orbit coupling and zero-point motion are left out. Charged cells have Kumagai and Oba's correction, and vertical levels that of Gake et al., both in our own code, with the film's dielectric constants from perturbation theory in r²SCAN, at Γ in one to three of its cells.", "known_error": "In our tests, mostly on vacancies, H and main-group guests in oxides and nitrides, a site's thermodynamic level in HSE06 moved by 0.05 eV in VASP at the same structures (root mean square), by 0.2 in a cell four times as large, and by 0.2 with 60% more starts, which moved a mean of six sites by 0.1. Most hardly moved, and a few by 1 eV or more. Those starts moved HSE06's vertical levels by 0.4 eV, and formation energies in both HSE06 and r²SCAN by 0.2, apart from two sites in Si₃N₄. Where we compared them, HSE06's gaps of such cells lay from about 1.5 eV under measured ones (SiO₂ and AlN) to about 1 over (Nb₂O₅), so whether a level near an edge is in a real film's gap isn't settled.", "check_against_measurements": "We found no measured level of an identified defect in an amorphous nitride. In HSE06, eleven vertical levels in amorphous oxides were 0.9 eV from measured absorption, photoemission and detrapping energies (root mean square), which misses our bar of 0.6, though an absorption also has the attraction that these leave out. The error in a change was 1.2 eV, against 2.1 for predicting none. HSE06's thermodynamic levels in two silicate glasses failed against redox potentials in melts: under 80% of pairs were in order, and changes were worse than predicting none. A melt compensates each charge and these cells don't, and the errors follow the defect's charge, by about 1 eV for each unit.", "warnings": ["Some of these results are doubtful; see the notes after them."], "definitions": "A level is the Fermi level at which two relaxed charges are equal in energy, whatever barrier lies between them. A vertical level keeps the atoms of its first charge, and has no attraction between electron and hole. Each method's edges are its own highest filled and lowest empty levels of the same cell with nothing added. They can be tail states, and they and the film's own traps can lie on the miscoordinated atoms that a fast quench leaves. U is the level at which a charge gains an electron less that at which it loses one. It is given only at sites where every carrier is on or beside the defect, and the spin on the Sn changes in both steps with no bond between anions made or broken, so its mean needn't be the difference of the mean levels. A carrier counts as spread if under about half of it lies in a sphere of 15 atoms' volume. So small a cell can't hold a shallow, hydrogen-like state. A state with no unpaired electron is spin-restricted. Each method has its own state of each charge, which is the lowest that it found, except that one with a spread carrier has to be 0.7 eV lower to count, and one with a carrier trapped elsewhere 0.5 eV. Charges that weren't tried can be lower, as the film itself can trap further carriers. A bond is any contact within 0.45 Å of the covalent radii's sum that no third atom bridges at over 80°. Formation energies have the Fermi level at the method's own valence edge, and exchange atoms with grey Sn and Si. They leave out what the glass itself gained, where undoing the defect shows a gain. If the Sn held all the change, its formal valence would be the charge plus 4.", "charges_tried": ["+1", "0", "−1", "−2"], "sites": 6, "levels": [{"charges": "+1/0", "above_valence_edge_in_hse06_ev": {"mean": 0.13, "standard_deviation": 0.13, "sites": 6}, "below_conduction_edge_in_hse06_ev": {"mean": 5.33, "standard_deviation": 0.45, "sites": 6}, "above_valence_edge_by_site_in_hse06_ev": [0.06, -0.02, 0.35, 0.04, 0.19, 0.14], "above_valence_edge_where_all_carriers_are_on_or_beside_the_defect_in_hse06_ev": {"mean": 0.04, "sites": 1}, "above_valence_edge_in_r2scan_ev": {"mean": -0.35, "standard_deviation": 0.06, "sites": 6}, "notes_on_hse06": ["At 5 of the 6 sites a carrier lies mainly on the film's atoms beyond the defect's first neighbours at charge +1, in a trap that the film has anyway or that the defect made.", "At 1 of the 6 sites it lies below the valence edge, so charge +1 is at best metastable.", "At 1 of the 6 sites the spin changes on the atoms beside the Sn, and hardly on the Sn itself."]}, {"charges": "0/−1", "above_valence_edge_in_hse06_ev": {"mean": 3.51, "standard_deviation": 0.84, "sites": 6}, "below_conduction_edge_in_hse06_ev": {"mean": 1.95, "standard_deviation": 0.59, "sites": 6}, "above_valence_edge_by_site_in_hse06_ev": [4.07, 3.29, 2.01, 4.22, 3.31, 4.14], "above_valence_edge_in_r2scan_ev": {"mean": 2.69, "standard_deviation": 0.82, "sites": 6}}, {"charges": "−1/−2", "above_valence_edge_in_hse06_ev": {"mean": 3.22, "standard_deviation": 0.57, "sites": 6}, "below_conduction_edge_in_hse06_ev": {"mean": 2.24, "standard_deviation": 0.51, "sites": 6}, "above_valence_edge_by_site_in_hse06_ev": [3.63, 3.61, 2.72, 3.94, 2.75, 2.66], "above_valence_edge_in_r2scan_ev": {"mean": 2.55, "standard_deviation": 0.56, "sites": 6}}, {"charges": "0/−2", "above_valence_edge_in_hse06_ev": {"mean": 3.36, "standard_deviation": 0.61, "sites": 6}, "below_conduction_edge_in_hse06_ev": {"mean": 2.09, "standard_deviation": 0.4, "sites": 6}, "above_valence_edge_by_site_in_hse06_ev": [3.85, 3.45, 2.36, 4.08, 3.03, 3.4], "above_valence_edge_in_r2scan_ev": {"mean": 2.62, "standard_deviation": 0.59, "sites": 6}}], "vertical_levels": [{"from_charge": "+1", "to_charge": "0", "above_valence_edge_in_hse06_ev": {"mean": 1.0, "sites": 1}, "below_conduction_edge_in_hse06_ev": {"mean": 4.61, "sites": 1}, "above_valence_edge_by_site_in_hse06_ev": [null, null, null, 1.0, null, null], "notes_on_hse06": ["At 5 of the 6 sites there is no value, as a carrier lay away from the defect, the orbital nearest the gap wasn't the defect's, the changed state wasn't found on it, or a calculation failed. The mean leaves such sites out."]}, {"from_charge": "0", "to_charge": "−1", "above_valence_edge_in_hse06_ev": {"mean": 5.44, "standard_deviation": 0.49, "sites": 6}, "below_conduction_edge_in_hse06_ev": {"mean": 0.01, "standard_deviation": 0.22, "sites": 6}, "above_valence_edge_by_site_in_hse06_ev": [5.82, 5.3, 4.85, 6.0, 4.92, 5.74], "notes_on_hse06": ["At 2 of the 6 sites it lies within the conduction band."]}, {"from_charge": "−1", "to_charge": "0", "above_valence_edge_in_hse06_ev": {"mean": 1.59, "standard_deviation": 0.75, "sites": 6}, "below_conduction_edge_in_hse06_ev": {"mean": 3.86, "standard_deviation": 0.52, "sites": 6}, "above_valence_edge_by_site_in_hse06_ev": [2.21, 1.43, 0.22, 2.24, 1.57, 1.9]}, {"from_charge": "−1", "to_charge": "−2", "above_valence_edge_in_hse06_ev": {"mean": 5.29, "standard_deviation": 0.69, "sites": 6}, "below_conduction_edge_in_hse06_ev": {"mean": 0.17, "standard_deviation": 0.41, "sites": 6}, "above_valence_edge_by_site_in_hse06_ev": [6.0, 5.04, 4.1, 5.65, 5.13, 5.8], "notes_on_hse06": ["At 4 of the 6 sites it lies within the conduction band."]}, {"from_charge": "−2", "to_charge": "−1", "above_valence_edge_in_hse06_ev": {"mean": 1.96, "standard_deviation": 0.5, "sites": 5}, "below_conduction_edge_in_hse06_ev": {"mean": 3.45, "standard_deviation": 0.37, "sites": 5}, "above_valence_edge_by_site_in_hse06_ev": [2.15, 2.36, 1.53, 2.43, 1.32, null], "notes_on_hse06": ["At 1 of the 6 sites there is no value, as a carrier lay away from the defect, the orbital nearest the gap wasn't the defect's, the changed state wasn't found on it, or a calculation failed. The mean leaves such sites out."]}], "u_by_charge_in_hse06_ev": {"−1": {"mean": -0.29, "standard_deviation": 0.76, "sites": 6}}, "states_in_hse06": [{"charge": "+1", "sites_by_where_its_carriers_lie": {"some trapped elsewhere in the film": 5, "on or beside the defect": 1}, "sites_where_it_is_the_lowest_of_the_charges_tried_somewhere_in_the_gap": 5, "sites_by_unpaired_electrons": {"1": 6}, "sites_by_element_with_most_spin": {"N": 6}, "the_guests_spin_and_bonds_are_of": "the 1 of these sites with no carrier elsewhere", "spin_on_the_added_Sn_where_the_state_has_unpaired_electrons": {"mean": -0.01, "sites": 1}, "bonds_of_the_added_Sn": {"N": {"mean_number": 3.0, "mean_length_angstrom": 2.02}, "O": {"mean_number": 2.0, "mean_length_angstrom": 2.19}}, "formation_energy_in_r2scan_ev": {"mean": 4.78, "standard_deviation": 0.48, "sites": 6}}, {"charge": "0", "sites_where_it_is_the_lowest_of_the_charges_tried_somewhere_in_the_gap": 6, "sites_by_unpaired_electrons": {"0": 6}, "bonds_of_the_added_Sn": {"O": {"mean_number": 2.5, "mean_length_angstrom": 1.92}, "N": {"mean_number": 1.5, "mean_length_angstrom": 2.0}}, "formation_energy_in_r2scan_ev": {"mean": 4.43, "standard_deviation": 0.49, "sites": 6}}, {"charge": "−1", "sites_by_where_its_carriers_lie": {"on or beside the defect": 6}, "sites_where_it_is_the_lowest_of_the_charges_tried_somewhere_in_the_gap": 2, "sites_by_unpaired_electrons": {"1": 6}, "sites_by_element_with_most_spin": {"Sn": 6}, "spin_on_the_added_Sn_where_the_state_has_unpaired_electrons": {"mean": 0.49, "standard_deviation": 0.07, "sites": 6}, "bonds_of_the_added_Sn": {"O": {"mean_number": 2.5, "mean_length_angstrom": 2.03}, "N": {"mean_number": 1.5, "mean_length_angstrom": 2.13}, "Si": {"mean_number": 0.2, "mean_length_angstrom": 2.87}}, "formation_energy_in_r2scan_ev": {"mean": 7.12, "standard_deviation": 0.83, "sites": 6}}, {"charge": "−2", "sites_by_where_its_carriers_lie": {"on or beside the defect": 6}, "sites_where_it_is_the_lowest_of_the_charges_tried_somewhere_in_the_gap": 6, "sites_by_unpaired_electrons": {"0": 6}, "bonds_of_the_added_Sn": {"O": {"mean_number": 2.2, "mean_length_angstrom": 2.08}, "N": {"mean_number": 1.3, "mean_length_angstrom": 2.2}, "Si": {"mean_number": 0.3, "mean_length_angstrom": 2.52}}, "formation_energy_in_r2scan_ev": {"mean": 9.67, "standard_deviation": 1.1, "sites": 6}}], "film": {"cells": 6, "atoms_in_a_cell": {"N": 20, "O": 50, "Si": 40}, "atoms_of_all_its_cells_by_number_of_bonds_in_r2scan": {"N": {"2": 3, "3": 117}, "O": {"2": 298, "3": 2}, "Si": {"3": 1, "4": 239}}, "density_in_r2scan_rvv10_g_per_cm3": 2.5, "static_dielectric_constant_in_r2scan": 4.69, "electronic_dielectric_constant_in_r2scan": 2.55, "gap_in_hse06_ev": 5.45, "gap_in_r2scan_ev": 4.48, "cells_found_to_trap_one_hole_stably_with_nothing_added_in_hse06": "6 of 6", "level_of_that_hole_above_valence_edge_in_hse06_ev": {"mean": 0.21, "standard_deviation": 0.18, "sites": 6}, "cells_found_to_trap_one_electron_stably_with_nothing_added_in_hse06": "6 of 6", "level_of_that_electron_above_valence_edge_in_hse06_ev": {"mean": 4.62, "standard_deviation": 0.86, "sites": 6}}, "notes_on_the_results": {"warnings": ["HSE06 often shares a hole between two O in silica, as at five of our six sites of Al there, where spin resonance finds it on one."]}, "run_times": ["a batch of r²SCAN relaxations in our DFT code, 101 runs (110 atoms): 12 to 1,012 s each on 16 vCPUs (AMD EPYC).", "a batch of r²SCAN single points in our DFT code, 6 runs (110 atoms): 8 to 16 s each on 16 vCPUs (AMD EPYC).", "a batch of HSE06 relaxations in our DFT code, 36 runs (110 atoms): 59 to 1,090 s each on 16 vCPUs (AMD EPYC).", "a batch of HSE06 single points in our DFT code, 12 runs (110 atoms): 26 to 507 s each on 16 vCPUs (AMD EPYC)."]}